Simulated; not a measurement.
{"property": "charge levels of a point defect", "host": "4H-SiC", "formula": "SiC", "space_group": "P6_3mc", "defect": "an interstitial O", "symbol": "O_i", "method": "The defects' values and the gaps are calculated by DFT, and not measured. The main ones are the hybrid HSE06's, with r²SCAN's beside them where those were obtained. The program is the DFT code, a plane-wave PAW code, at 420 eV, with one mean-value k-point in each supercell. In every functional the cell is held at r²SCAN's lattice, and the host's sites and the distances between them are r²SCAN's. At each charge r²SCAN relaxed many starts in the small cell (sites, bonds made or broken, spins and random moves), and the best of those in the main cell. HSE06 then relaxed the best few at the charges that might be stable, with further starts where a carrier might settle on one atom. In the main cell the lowest states' energies add r²SCAN's change from that k-point to a 2×2×2 mesh. Charged cells have Kumagai and Oba's correction (Phys. Rev. B 89, 195205), by our own code, with the static permittivity. Band edges are the perfect crystal's in the same functional, a hybrid's from a coarse mesh plus r²SCAN's change to a fine one, and they aren't shifted to the measured gap. As a check of the size, r²SCAN's lowest structures were relaxed again in the large cell. There is no spin–orbit coupling, dispersion term or vibrational energy. Each run's spin is collinear and fixed. Open shells with no net spin were tried only on dangling bonds in a covalent crystal, or where some moments had turned over by themselves. Holes on separate anions were mostly tried only with parallel spins, so their net spin is undecided.", "known_error": "Against 60 measured levels of pairs, most of them in Si and none a deep one in an oxide, this method's HSE06 missed by 0.09 eV on average and by at most 0.42, so close levels or spins may be in the wrong order, and 14 of the 60 came out metastable or at or beyond a band's edge. Against 18 measured binding energies HSE06 missed by 0.21 eV on average and by at most 0.74, nearly always binding too strongly. Other functionals' values weren't checked against measurements. Levels in wide-gap oxides and nitrides are probably less sure, since they move with the share of exact exchange. The large cell moved about 95% of r²SCAN's levels and bindings by 0.09 eV or less, though it tends to move a layered host's further. Searching 61 defects again, with three times the random moves, found a lower state in HSE06 for 5 of them, by 0.2 to 0.5 eV, and at 7 of 183 stable charges.", "definitions": "Each charge has the lowest sites, shape and spin that were found for it, so a level may join states on unlike sites. Levels are thermodynamic. Stable charges, structures and unlabelled values are HSE06's. A level at or just beyond an edge is of a localised state, and may lie inside the real gap, above all where HSE06's is too narrow. Another functional's values are for the same charges, from its own valence band, and may lie outside its own gap. They're left out where no such state was obtained in it, or its lowest isn't counted. A state isn't counted if a carrier has over 30% of its weight spread on the far half of the atoms, so shallow, hydrogen-like levels are missing, and such a donor or acceptor shows as charged across the gap. Nor is one in which the host breaks down at an extreme charge, by joining its anions with more holes than the parts bring or by further atoms leaving their sites, though most that have a milder charge's shape do count, as do most pairs with v_O at +2. Such states weren't searched in full. A state's energy is its cell's less the perfect cell's, with its electrons exchanged at the valence band's top and no reservoir for its atoms. Its nearest atoms are in Å from its middle. An atom's moment is the spin in its share of the cell, which can be a neighbour's dangling bond's. A small v is a vacancy.", "notes_with_values_in_HSE06_unless_they_name_another_method": [], "band_gap_eV": {"HSE06": 3.14, "r2SCAN": 2.6}, "stable_charges_in_HSE06": [1, 0, -2], "charge_transition_levels": [{"transition": "(+1/0)", "above_valence_band_eV": {"HSE06": 0.37, "r2SCAN": 0.06, "r2SCAN_in_the_large_cell": 0.1}, "below_conduction_band_in_HSE06_eV": 2.77}, {"transition": "(0/-2)", "above_valence_band_eV": {"HSE06": 2.49, "r2SCAN": 2.01, "r2SCAN_in_the_large_cell": 2.01}, "below_conduction_band_in_HSE06_eV": 0.65}], "levels_of_metastable_charges_between": [{"transition": "(-1/-2)", "above_valence_band_eV": {"HSE06": 1.64, "r2SCAN": 1.19}, "below_conduction_band_in_HSE06_eV": 1.5}], "states": [{"method": "HSE06, with r²SCAN's change to the finer mesh in its energy", "charge": 2, "stable_for_fermi_levels_eV": null, "net_spin_μB": 0, "structure": "One O lies 0.72 Å from a 4-fold site of C, with 1 C at 1.32 Å and 2 Si at 1.81 to 1.87 Å. Of the host's other atoms, these have drawn apart: Si–C from 1.89 to 2.62 Å and C–Si from 1.88 to 2.58 Å.", "energy_eV": {"HSE06": -563.639}, "of_which_Kumagai_Oba_correction_eV": 0.782}, {"method": "HSE06, with r²SCAN's change to the finer mesh in its energy", "charge": 1, "stable_for_fermi_levels_eV": [0.0, 0.37], "net_spin_μB": 1, "structure": "One O lies 0.80 Å from a 4-fold site of C, with 1 C at 1.38 Å and 2 Si at 1.76 Å. Of the host's other atoms, these have drawn apart: Si–C from 1.88 to 2.54 Å and Si–C from 1.88 to 2.53 Å. Its largest moments, in μB, are 0.69 on C.", "energy_eV": {"HSE06": -563.861}, "of_which_Kumagai_Oba_correction_eV": 0.221, "nearest_atoms": ["O 0.00 0.00 0.00", "C 0.99 -0.56 -0.78", "Si -1.20 -1.24 0.32", "Si 0.48 1.66 0.32", "C -1.01 2.39 -0.44"], "next_state_found": {"method": "HSE06, with r²SCAN's change to the finer mesh in its energy", "higher_by_eV": {"HSE06": 0.18}, "net_spin_μB": 1, "structure": "One O lies 0.83 Å from a 4-fold site of C, with 1 C at 1.38 Å and 2 Si at 1.75 Å. Of the host's other atoms, these have drawn apart: Si–C from 1.89 to 2.51 Å and Si–C from 1.89 to 2.54 Å. Its largest moments, in μB, are 0.69 on C."}}, {"method": "HSE06, with r²SCAN's change to the finer mesh in its energy", "charge": 0, "stable_for_fermi_levels_eV": [0.37, 2.49], "net_spin_μB": 0, "structure": "One O lies 0.97 Å from a 4-fold site of C, with 1 C at 1.40 Å and 2 Si at 1.59 to 2.00 Å. Of the host's other atoms, these have drawn apart: Si–C from 1.89 to 2.79 Å.", "energy_eV": {"HSE06": -563.487}, "of_which_Kumagai_Oba_correction_eV": 0, "nearest_atoms": ["O 0.00 0.00 0.00", "C 0.01 -0.59 1.27", "Si 0.01 -0.48 -1.52", "Si 0.01 1.26 1.56", "C 0.01 1.33 -1.92"], "next_state_found": {"method": "HSE06, with r²SCAN's change to the finer mesh in its energy", "higher_by_eV": {"HSE06": 0.07}, "net_spin_μB": 0, "structure": "One O lies 0.99 Å from a 4-fold site of C, with 1 C at 1.39 Å and 1 Si at 1.59 Å. Of the host's other atoms, these have drawn apart: Si–C from 1.89 to 2.79 Å."}}, {"method": "HSE06, with r²SCAN's change to the finer mesh in its energy", "charge": -1, "stable_for_fermi_levels_eV": null, "net_spin_μB": 1, "structure": "One O lies between the sites, with 1 C at 1.40 Å and 2 Si at 1.63 to 2.01 Å. Of the host's other atoms, these have drawn apart: Si–C from 1.89 to 2.83 Å. Its largest moments, in μB, are 0.18 on Si.", "energy_eV": {"HSE06": -560.142}, "of_which_Kumagai_Oba_correction_eV": 0.092}, {"method": "HSE06, with r²SCAN's change to the finer mesh in its energy", "charge": -2, "stable_for_fermi_levels_eV": [2.49, 3.14], "net_spin_μB": 0, "structure": "One O lies between the sites, with 4 Si at 1.77 to 1.79 Å and 3 C at 2.30 to 2.31 Å.", "energy_eV": {"HSE06": -558.503}, "of_which_Kumagai_Oba_correction_eV": 0.54, "nearest_atoms": ["O 0.00 0.00 0.00", "Si 0.00 0.00 1.77", "Si 0.00 -1.68 -0.62", "Si 1.45 0.84 -0.62", "Si -1.45 0.84 -0.62", "C 0.00 -1.89 1.32", "C -1.64 0.95 1.31", "C 1.64 0.95 1.32", "C 1.63 -0.94 -1.36", "C 0.00 1.88 -1.37", "C -1.63 -0.94 -1.37"], "next_state_found": {"method": "HSE06, with r²SCAN's change to the finer mesh in its energy", "higher_by_eV": {"HSE06": 0.19}, "net_spin_μB": 0, "structure": "One O lies between the sites, with 3 Si at 1.72 Å."}}], "search": {"charges_tried": [-4, -3, -2, -1, 0, 1, 2, 3, 4], "r2SCAN_relaxations_in_the_small_cell": 567, "r2SCAN_relaxations_in_the_main_cell": 45, "HSE06_relaxations": 16}, "host_crystal": {"lattice": "relaxed in r²SCAN", "primitive_cell_Å": ["3.0775 0.0000 0.0000", "-1.5388 2.6652 0.0000", "0.0000 0.0000 10.0765"], "atoms_Å": ["Si 0.0000 0.0000 10.0762", "Si 0.0000 0.0000 5.0380", "Si 0.0000 1.7768 2.5194", "Si 1.5388 0.8884 7.5577", "C 0.0000 0.0000 1.8885", "C 0.0000 0.0000 6.9268", "C 0.0000 1.7768 4.4143", "C 1.5388 0.8884 9.4526"], "static_permittivity_in_r2SCAN_xx_yy_zz": [9.7, 9.7, 10.4], "supercells": {"small": {"atoms": 96, "nearest_image_Å": 10.7}, "main": {"atoms": 160, "nearest_image_Å": 12.3, "matrix": [[0, 4, 0], [2, -1, -1], [-5, -2, 0]], "k_point": [0.188, 0.145, 0.25]}, "large": {"atoms": 320, "nearest_image_Å": 15.9}}}, "run_times": ["search of many r²SCAN relaxations, four at a time, in the small cell, 9 runs (97 atoms): 585 to 1,257 s each on 16 vCPUs (AMD EPYC).", "r²SCAN relaxation, in the main cell, 46 runs: 23 to 181 s each on 8 vCPUs (AMD EPYC).", "HSE06 band edges, in the primitive cell (8 atoms): 8 s on 32 vCPUs (AMD EPYC).", "r²SCAN band edges, in the primitive cell, 2 runs (8 atoms): 6 to 10 s each on 32 vCPUs (AMD EPYC).", "HSE06 relaxation, in the main cell, 17 runs: 5 to 17 s each on one H100.", "r²SCAN single point, in the main cell on 2×2×2 k-points, 29 runs: 28 to 82 s each on 16 vCPUs (AMD EPYC).", "r²SCAN single point, in the main cell, 13 runs: 18 to 51 s each on 8 vCPUs (AMD EPYC).", "r²SCAN relaxation, in the large cell: 31 s on 32 vCPUs (AMD EPYC).", "r²SCAN relaxation, in the large cell, 4 runs: 4 to 6 s each on one H100."]}